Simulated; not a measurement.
{"formula": "C24H42As2Br2Pd", "space_group": "P-1", "property": "electric field gradients and quadrupole couplings", "method": {"name": "r²SCAN+rVV10", "program": "dft", "known_error": "In our tests on 74 crystals, 83 quadrupole couplings of various elements lay typically 10% from the measured ones, and within 25% four times in five, though small ones can be far off."}, "notes": ["The gradients are for atoms at rest. Vzz is the tensor's principal value of largest size. A coupling is the size of eQVzz/h, for the isotope's tabulated quadrupole moment Q (Stone, IAEA, INDC(NDS)-0833, 2021). A site's number counts its element's sites in the structure's order.", "Our tests had no ²H. Where water or a CH₃, NH₃ or NH₄ group turns, a measured coupling is an average, and can be far smaller.", "The remaining notes are on the crystal's structure and ground state.", "In a crystal of molecules, the gap in r²SCAN+rVV10 was typically 35 to 45% narrower than by G₀W₀ in our tests."], "caution": "Some of these results are doubtful; see the notes after them.", "structure": {"cell": {"a": 8.825, "b": 9.1, "c": 9.295, "alpha": 110.09, "beta": 103.93, "gamma": 95.47}, "sites": [["Pd", "1a", 0, 0, 0], ["C", "2i", 0.0864, 0.7472, 0.6178], ["C", "2i", 0.1343, 0.1938, 0.7364], ["C", "2i", 0.1622, 0.4667, 0.1507], ["C", "2i", 0.2491, 0.8422, 0.6547], ["C", "2i", 0.2498, 0.4701, 0.7857], ["C", "2i", 0.2597, 0.3159, 0.7361], ["C", "2i", 0.2831, 0.3781, 0.2061], ["C", "2i", 0.3233, 0.8328, 0.5434], ["C", "2i", 0.3269, 0.9509, 0.825], ["C", "2i", 0.3247, 0.3822, 0.3554], ["C", "2i", 0.3567, 0.2829, 0.0849], ["C", "2i", 0.3944, 0.2581, 0.676], ["As", "2i", 0.1985, 0.1084, 0.9066], ["H", "2i", -0.0019, 0.824, 0.6337], ["H", "2i", 0.045, 0.6594, 0.4953], ["H", "2i", 0.0271, 0.2393, 0.7523], ["H", "2i", 0.0638, 0.3856, 0.0479], ["H", "2i", 0.0849, 0.6857, 0.7002], ["H", "2i", 0.101, 0.0878, 0.6253], ["H", "2i", 0.1118, 0.5275, 0.246], ["H", "2i", 0.1531, 0.512, 0.8306], ["H", "2i", 0.2145, 0.5556, 0.1125], ["H", "2i", 0.2697, 0.7541, 0.4193], ["H", "2i", 0.2722, 0.451, 0.4447], ["H", "2i", 0.3382, 0.558, 0.7807], ["H", "2i", 0.3491, 0.1634, 0.5566], ["H", "2i", 0.3346, 0.8863, 0.9056], ["H", "2i", 0.4132, 0.3174, 0.3923], ["H", "2i", 0.4406, 0.9042, 0.5741], ["H", "2i", 0.4096, 0.3554, 0.03], ["H", "2i", 0.4456, 0.0138, 0.8421], ["H", "2i", 0.4458, 0.226, 0.1372], ["H", "2i", 0.466, 0.2067, 0.7532], ["H", "2i", 0.473, 0.3549, 0.6707], ["Br", "2i", 0.2136, 0.9205, 0.1636]], "relaxed_in": "r²SCAN+rVV10", "starting_structure": "a measured one from the Crystallography Open Database"}, "values": {"sites": {"Pd": {"Vzz_1e21_V_per_m2": null}, "C1": {"Vzz_1e21_V_per_m2": 0.55, "asymmetry": 0.67}, "C2": {"Vzz_1e21_V_per_m2": 1.53, "asymmetry": 0.43}, "C3": {"Vzz_1e21_V_per_m2": 0.46, "asymmetry": 0.58}, "C4": {"Vzz_1e21_V_per_m2": 2.73, "asymmetry": 0.75}, "C5": {"Vzz_1e21_V_per_m2": 2.1, "asymmetry": 0.42}, "C6": {"Vzz_1e21_V_per_m2": 2.97, "asymmetry": 0.67}, "C7": {"Vzz_1e21_V_per_m2": 2.56, "asymmetry": 0.85}, "C8": {"Vzz_1e21_V_per_m2": 2.35, "asymmetry": 0.35}, "C9": {"Vzz_1e21_V_per_m2": 1.51, "asymmetry": 0.43}, "C10": {"Vzz_1e21_V_per_m2": 2.4, "asymmetry": 0.35}, "C11": {"Vzz_1e21_V_per_m2": 1.49, "asymmetry": 0.34}, "C12": {"Vzz_1e21_V_per_m2": 0.64, "asymmetry": 0.92}, "As": {"Vzz_1e21_V_per_m2": -13.4, "asymmetry": 0.13, "isotope": "75As", "quadrupole_coupling_size_MHz": 101, "highest_NQR_line_MHz": 50.6}, "H1": {"Vzz_1e21_V_per_m2": 2.7, "asymmetry": 0.04, "isotope": "2H", "quadrupole_coupling_size_MHz": 0.187, "highest_NQR_line_MHz": 0.142}, "H2": {"Vzz_1e21_V_per_m2": 2.83, "asymmetry": 0.03, "isotope": "2H", "quadrupole_coupling_size_MHz": 0.195, "highest_NQR_line_MHz": 0.148}, "H3": {"Vzz_1e21_V_per_m2": 2.76, "asymmetry": 0.02, "isotope": "2H", "quadrupole_coupling_size_MHz": 0.191, "highest_NQR_line_MHz": 0.144}, "H4": {"Vzz_1e21_V_per_m2": 2.7, "asymmetry": 0.04, "isotope": "2H", "quadrupole_coupling_size_MHz": 0.186, "highest_NQR_line_MHz": 0.142}, "H5": {"Vzz_1e21_V_per_m2": 2.79, "asymmetry": 0.04, "isotope": "2H", "quadrupole_coupling_size_MHz": 0.193, "highest_NQR_line_MHz": 0.146}, "H6": {"Vzz_1e21_V_per_m2": 2.74, "asymmetry": 0.03, "isotope": "2H", "quadrupole_coupling_size_MHz": 0.19, "highest_NQR_line_MHz": 0.144}, "H7": {"Vzz_1e21_V_per_m2": 2.84, "asymmetry": 0.03, "isotope": "2H", "quadrupole_coupling_size_MHz": 0.196, "highest_NQR_line_MHz": 0.148}, "H8": {"Vzz_1e21_V_per_m2": 2.94, "asymmetry": 0.06, "isotope": "2H", "quadrupole_coupling_size_MHz": 0.203, "highest_NQR_line_MHz": 0.155}, "H9": {"Vzz_1e21_V_per_m2": 2.72, "asymmetry": 0.02, "isotope": "2H", "quadrupole_coupling_size_MHz": 0.188, "highest_NQR_line_MHz": 0.142}, "H10": {"Vzz_1e21_V_per_m2": 2.95, "asymmetry": 0.07, "isotope": "2H", "quadrupole_coupling_size_MHz": 0.204, "highest_NQR_line_MHz": 0.156}, "H11": {"Vzz_1e21_V_per_m2": 2.91, "asymmetry": 0.06, "isotope": "2H", "quadrupole_coupling_size_MHz": 0.201, "highest_NQR_line_MHz": 0.154}, "H12": {"Vzz_1e21_V_per_m2": 2.94, "asymmetry": 0.07, "isotope": "2H", "quadrupole_coupling_size_MHz": 0.203, "highest_NQR_line_MHz": 0.156}, "H13": {"Vzz_1e21_V_per_m2": 2.73, "asymmetry": 0.04, "isotope": "2H", "quadrupole_coupling_size_MHz": 0.188, "highest_NQR_line_MHz": 0.143}, "H14": {"Vzz_1e21_V_per_m2": 2.67, "asymmetry": 0.02, "isotope": "2H", "quadrupole_coupling_size_MHz": 0.185, "highest_NQR_line_MHz": 0.139}, "H15": {"Vzz_1e21_V_per_m2": 2.92, "asymmetry": 0.07, "isotope": "2H", "quadrupole_coupling_size_MHz": 0.201, "highest_NQR_line_MHz": 0.155}, "H16": {"Vzz_1e21_V_per_m2": 2.89, "asymmetry": 0.06, "isotope": "2H", "quadrupole_coupling_size_MHz": 0.2, "highest_NQR_line_MHz": 0.153}, "H17": {"Vzz_1e21_V_per_m2": 2.7, "asymmetry": 0.02, "isotope": "2H", "quadrupole_coupling_size_MHz": 0.186, "highest_NQR_line_MHz": 0.141}, "H18": {"Vzz_1e21_V_per_m2": 2.72, "asymmetry": 0.03, "isotope": "2H", "quadrupole_coupling_size_MHz": 0.188, "highest_NQR_line_MHz": 0.142}, "H19": {"Vzz_1e21_V_per_m2": 2.79, "asymmetry": 0.03, "isotope": "2H", "quadrupole_coupling_size_MHz": 0.193, "highest_NQR_line_MHz": 0.146}, "H20": {"Vzz_1e21_V_per_m2": 2.77, "asymmetry": 0.03, "isotope": "2H", "quadrupole_coupling_size_MHz": 0.191, "highest_NQR_line_MHz": 0.145}, "H21": {"Vzz_1e21_V_per_m2": 2.76, "asymmetry": 0.03, "isotope": "2H", "quadrupole_coupling_size_MHz": 0.191, "highest_NQR_line_MHz": 0.144}, "Br": {"Vzz_1e21_V_per_m2": 40.1, "asymmetry": 0.12, "Vzz_axis": "towards a neighbouring Pd", "isotope": "79Br", "quadrupole_coupling_size_MHz": 299, "highest_NQR_line_MHz": 150}}}, "ground_state": {"method": "r²SCAN+rVV10", "program": "dft", "energy_above_hull_meV_per_atom": 127, "magnetic_order": "none"}, "notes_on_the_results": {"notes": ["In 10²¹ V/m², Vzz comes out as −6.75 (asymmetry 0.87) at Pd. That isn't given as a value, since it's what is left of large parts that cancel, on which our codes have disagreed.", "By Löwdin's projections, Br's p orbital along the axis of Vzz holds 1.60 electrons, and the two across it 1.95 each on average. These counts move charge from anions to cations, so they compare only between sites with like neighbours, and to about 0.03 electron. In our tests such counts followed large changes of a gradient, but not always those of about 10%.", "Where the asymmetry is near 1, Vzz's sign and axis say little.", "The remaining notes are on the crystal's structure and ground state.", "Its volume ends 7% smaller than in the measured structure from which it began. The calculation leaves out thermal and zero-point expansion."]}, "run_times": {"this_property": ["r²SCAN+rVV10 single point with electric field gradients (71 atoms, 64 k-points): 24 s on 16 vCPUs (AMD EPYC).", "r²SCAN+rVV10 single point (71 atoms, 64 k-points): 47 s on 16 vCPUs (AMD EPYC).", "Together these used 19 vCPU-minutes."]}}